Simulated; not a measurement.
{"formula": "Ca2IrCu3Ga4", "space_group": "P-4m2", "property": "orbital make-up of the electronic states", "method": {"name": "r²SCAN, with Löwdin's projections of the states", "program": "our DFT code", "known_error": "In our tests on 61 crystals, our DFT code and VASP agreed within 0.05 eV on a centre and 1 point on a share nine times in ten, but another choice of orbitals often changes a share by 10 to 60% of itself, and typically moves a centre by 0.1 eV, or by 0.3 for an early metal's d and 0.7 for a metal's p."}, "notes": ["Our DFT code projects the states on free atoms' orbitals, made orthogonal by Löwdin's method, and our own script averages over energy, so counts and shares are approximate.", "A shell's centre is the mean energy of the middle 80% of its filled states, over all its element's atoms, and its marks are the means around their 10% and 90% points. Its count includes its share of the bonds, so a formally empty shell has one too.", "Energies are from the Fermi level, and states are counted down to −12 eV, or −17 for Ga 4s and Ga 4p. A shell may have gaps between its marks, so its centre is a mean and needn't be a level. Weight in a distant band can pull a mark far out, and the centre too.", "Densities of states are of both spins, and are converged to about 5%, except beside narrow peaks and in dips. Those at the Fermi level are averaged over about 0.1 eV, so beside a steep edge they take in its tail.", "The rest of the states lies in shells that aren't named, such as most elements' outer s, or in no orbital, as between the atoms. Most metals' empty p shells aren't projected on, so their neighbours' counts and shares take in part of that weight.", "The empty d shell of Ca is projected on for the shares, and not for the counts.", "The d shell of Ca is wide enough to take in part of the neighbours' states, so its weight at the Fermi level can be too high.", "These states are calculated without spin–orbit coupling, which would split Ir 5d."], "structure": {"cell": {"a": 4.032, "c": 10.672}, "sites": [["Ca", "2g", 0, 0.5, 0.255], ["Ir", "1a", 0, 0, 0], ["Cu", "1b", 0.5, 0.5, 0], ["Cu", "2g", 0, 0.5, 0.6364], ["Ga", "1c", 0.5, 0.5, 0.5], ["Ga", "1d", 0, 0, 0.5], ["Ga", "2g", 0, 0.5, 0.8658]], "relaxed_in": "r²SCAN", "starting_structure": "a calculated one from the Alexandria database"}, "values": {"filled_shells": {"Ir 5d": {"electrons_per_atom": 8.2, "centre_eV": -2.69, "lower_mark_eV": -4.8, "upper_mark_eV": -1.2}, "Cu 3d": {"electrons_per_atom": 9.7, "centre_eV": -3.38, "lower_mark_eV": -4.1, "upper_mark_eV": -2.5}, "Ga 4s": {"electrons_per_atom": 1.3, "centre_eV": -6.52, "lower_mark_eV": -9.1, "upper_mark_eV": -1.7}, "Ga 4p": {"electrons_per_atom": 2.6, "centre_eV": -2.9, "lower_mark_eV": -6.5, "upper_mark_eV": -0.5}}, "states_at_the_fermi_level_per_eV_per_atom": 0.36, "mean_states_per_eV_per_atom_in_ranges_from_the_fermi_level": {"−1.5 to 0 eV": 0.43, "−0.3 to 0 eV": 0.4, "0 to 0.3 eV": 0.35, "0 to 1.5 eV": 0.39}, "shares_at_the_fermi_level_percent": {"Ga 4p": 46, "Ca 3d": 19, "Ir 5d": 12, "Cu 3d": 8, "Ga 4s": 4, "the rest": 10}, "states_at_the_fermi_level_per_eV_per_atom_of_its_element": {"Ca 3d": 0.33, "Ir 5d": 0.44, "Cu 3d": 0.098, "Ga 4s": 0.038, "Ga 4p": 0.41}}, "ground_state": {"method": "r²SCAN", "program": "our DFT code", "energy_above_hull_meV_per_atom": 33, "magnetic_order": "none"}, "notes_on_the_results": {"notes": ["Within 1.5 eV of the Fermi level the density of states, per eV and atom and averaged over about 0.1 eV, is highest (0.53) at the lower end of that range. Within 1.5 eV of the Fermi level it is lowest (0.34) at +0.10 eV."]}, "run_times": {"this_property": ["Our DFT code, r²SCAN single point with density of states, 2 runs (10 atoms, 324 k-points, 1,536-point k-mesh for the density of states): 29 to 35 s each on 16 vCPUs (AMD EPYC).", "Of these, the runs added for the analysis of the shells (methods run: r²SCAN) used 7.7 vCPU-minutes.", "Of these, the runs added for the analysis of the Fermi level (methods run: r²SCAN) used 9.3 vCPU-minutes.", "A calculation may also rest on runs that weren't added for it."]}}